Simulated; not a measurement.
{"material": "amorphous SiO₂/largely crystalline HfO₂ with an oxide layer of 50% Ga and 50% Yb", "family": "dipole layers between amorphous silica and largely crystalline hafnia", "design": {"dopant": "Ga", "codopant": "Yb", "share": 50}, "added_cations_1e14_per_cm2": {"Ga": 3.63, "Yb": 3.63}, "method": "Learned potentials made this structure. NEP89 quenched the two films, and PET-MAD relaxed them, and then, with every mass set to 25 u, melted the middle of the stack at 5000 K, held it at 3200 K for 4.5 ps, cooled it to 1400 K in 9 ps and then to 100 K, and relaxed it. r²SCAN in VASP at 420 eV (PAW, Γ point, dipole correction) then relaxed it for up to 12 steps, towards 0.12 eV/Å. Atoms tagged 0 stayed where the potentials put them, and those tagged 2 moved as one body. A threshold shift is the vacuum step of a blank, which is the same stack with a layer of HfO₂, less this stack's. The learned potential is poor for open 4f shells, so it melted Lu in place of Yb, and only the DFT relaxation tells the two apart. There Yb is trivalent, with its 4f electrons held in the core, so their levels are left out of the gap. Our DFT code has no PAW file of Eu, Gd or Yb with 4f in the core, so VASP calculated these cells. The undoped ones are our DFT code's.", "check_against_measurements": "This method missed its check: for six elements, differences between mean shifts were 0.32 V off, where 0.25 was allowed and predicting no change gives 0.44. That supports a large change's direction, and not its size. The other quantities are unchecked. No measured shift was compared for Ga. No measured shift was compared for Yb.", "limits": "There is no silicon channel, gate metal or fixed charge, and the layer was put at the interface by hand. The potentials have no explicit long-range electrostatics. PET-MAD's energies favour large dipoles more than r²SCAN's do, so it probably exaggerates differences between layers. The slab's free faces can set its gap. The melt's height is fixed by an assumed volume for each oxide, which the added thickness mostly repeats.", "note": "This is one small glass. Its step scatters from glass to glass by 0.6 to 1.2 V, depending on the layer, so only the mean of many is a prediction. A state's shares are of its weight inside VASP's PAW spheres, and another division would give other shares.", "zero_of_the_shifts": "The blank only adds HfO₂ to HfO₂, which should shift nothing, yet its vacuum step lies 0.26 ± 0.05 V from that of the stack with no layer, for an unknown cause. So the zero of these shifts is unsure by about that much, and those from the blank were mostly more negative than the measured ones.", "threshold_shift_of_all_cells_V": {"mean": 0.029, "standard_error": 0.077, "cells": 128, "mean_from_the_stack_with_no_layer": 0.294}, "r2SCAN": {"vacuum_step_hafnia_less_silica_eV": -1.813, "slab_gap_eV": 4.213, "highest_filled_state_shares": {"O": 0.8, "Si": 0.0, "Hf": 0.03, "Yb": 0.16, "Ga": 0.01}, "lowest_empty_state_shares": {"O": 0.15, "Si": 0.0, "Hf": 0.84, "Yb": 0.0, "Ga": 0.01}, "threshold_shift_V": 0.584, "largest_force_left_eV_per_angstrom": 0.435, "dopants": {"Ga": {"effective_coordination_number": 4.47, "oxygen_bond_angstrom": 1.909, "share_of_its_oxygens_on_Si": 0.14, "share_of_its_oxygens_on_Hf": 0.71}, "Yb": {"effective_coordination_number": 4.96, "oxygen_bond_angstrom": 2.185, "share_of_its_oxygens_on_Si": 0.19, "share_of_its_oxygens_on_Hf": 0.56}}, "Si_O_Si_bridges": 46, "oxygens_on_one_Si": 4, "O_O_bonds": 0}, "structure_from_the_learned_potentials": {"cell_angstrom": [10.5, 10.5, 29.0], "elements": "O Si O O Si Si O O O O O Si O Si O Si O O Si O O O O Si Si O Si O Si O Si O O O Si Si O O Si O O O Si O Si O Si Si Si O O O Si Si O O O Si O O O O O O O Si O O O O O O O O O Hf Hf O O O O O O O O Hf O O O O O O O Hf O O O O O O Hf Hf O O O O Hf O Hf Hf O O O Hf Hf O O O O Hf O O O Hf O Hf O O O Hf Hf Hf O Hf O Hf O Hf Hf Hf Hf O O Hf Yb O O Yb O O Ga O Ga Ga O O Yb O O O Ga Yb O O", "tags": "10000011001001100010110110111100101010111001000100110000111000100000101021221112222212211222121221111221111112211112122111212222222222111122111111111111111111111111", "positions_angstrom": [[8.286, 9.46, 9.806], [5.124, 1.172, 6.381], [5.323, 3.706, 8.719], [8.865, 1.651, 6.084], [7.66, 2.62, 6.603], [10.136, 1.412, 7.054], [8.062, 1.371, 12.561], [3.644, 0.986, 10.277], [8.237, 4.099, 6.35], [4.528, 6.225, 8.725], [0.011, 8.233, 12.412], [8.641, 9.618, 8.211], [7.549, 8.554, 5.359], [4.3, 2.397, 13.432], [3.219, 2.603, 12.217], [0.167, 6.698, 8.745], [8.772, 8.165, 7.509], [3.753, 8.69, 9.186], [2.954, 10.101, 9.654], [9.89, 0.076, 7.932], [10.041, 4.137, 10.251], [5.811, 2.751, 12.904], [0.75, 8.021, 7.949], [9.632, 7.13, 11.651], [1.089, 9.45, 12.344], [2.434, 0.303, 8.245], [7.222, 8.724, 10.882], [8.091, 7.502, 11.547], [2.966, 2.465, 10.635], [3.311, 3.945, 9.991], [5.025, 7.752, 8.77], [9.002, 6.321, 5.54], [6.328, 1.925, 10.469], [10.246, 2.674, 8.083], [9.653, 1.472, 12.104], [6.013, 2.256, 8.916], [0.186, 0.33, 12.586], [3.163, 4.462, 7.322], [10.462, 2.676, 9.685], [9.695, 5.657, 12.362], [6.604, 9.537, 12.112], [3.552, 1.296, 6.001], [1.809, 5.321, 7.019], [4.397, 0.862, 13.927], [9.44, 5.14, 6.569], [1.423, 5.681, 8.572], [2.34, 0.419, 6.635], [9.395, 4.202, 11.741], [8.935, 7.883, 5.9], [7.305, 10.165, 7.486], [1.913, 9.624, 10.901], [10.102, 2.991, 12.6], [4.047, 4.688, 8.714], [1.264, 8.144, 6.4], [5.156, 1.198, 8.019], [0.493, 4.634, 6.299], [6.139, 7.983, 9.903], [6.985, 2.453, 11.862], [9.542, 1.578, 10.474], [9.471, 5.82, 8.046], [0.996, 1.225, 6.229], [10.416, 8.448, 5.496], [7.814, 3.842, 11.651], [2.024, 6.709, 6.153], [6.22, 2.295, 5.891], [6.49, 9.203, 6.438], [7.465, 2.416, 8.207], [5.609, 8.139, 7.294], [10.336, 7.083, 10.22], [2.268, 9.375, 6.112], [1.432, 2.271, 10.178], [5.518, 10.246, 5.704], [4.462, 5.078, 23.591], [5.731, 3.146, 17.957], [6.946, 10.326, 21.823], [8.421, 3.327, 23.21], [9.388, 6.753, 19.421], [3.127, 8.805, 19.2], [8.257, 10.147, 17.867], [1.696, 3.324, 21.824], [4.464, 8.576, 23.587], [6.943, 3.328, 21.828], [9.668, 3.335, 21.623], [4.464, 1.577, 23.588], [0.096, 0.54, 17.776], [5.831, 5.078, 22.118], [4.421, 10.329, 21.63], [8.23, 3.003, 17.639], [2.614, 6.448, 18.683], [1.696, 6.824, 21.826], [2.022, 1.572, 23.638], [9.716, 1.579, 23.576], [0.343, 1.657, 19.984], [0.583, 5.074, 22.109], [5.635, 10.293, 18.035], [7.276, 8.578, 23.639], [2.021, 5.071, 23.639], [9.676, 9.468, 15.364], [3.119, 1.398, 19.511], [5.645, 1.549, 19.986], [1.66, 1.9, 18.196], [0.586, 8.573, 22.107], [4.418, 6.829, 21.632], [5.368, 7.393, 17.83], [2.64, 1.178, 16.742], [8.212, 4.998, 19.296], [9.325, 0.67, 16.13], [8.643, 5.083, 16.054], [6.924, 8.649, 18.414], [0.586, 1.573, 22.106], [7.277, 1.576, 23.638], [10.211, 2.378, 15.404], [5.623, 8.587, 20.048], [9.598, 10.351, 19.467], [4.448, 3.227, 19.517], [2.022, 8.575, 23.638], [4.773, 9.234, 15.301], [6.945, 6.826, 21.828], [1.699, 10.324, 21.821], [10.492, 4.261, 15.857], [7.177, 8.065, 15.036], [0.218, 3.568, 17.873], [9.715, 5.079, 23.584], [9.373, 3.274, 19.455], [9.716, 8.575, 23.579], [8.422, 6.825, 23.211], [4.416, 3.332, 21.633], [9.669, 6.828, 21.622], [7.274, 5.076, 23.641], [3.167, 3.323, 23.217], [8.422, 10.325, 23.208], [5.833, 1.576, 22.116], [9.672, 10.327, 21.622], [3.168, 10.323, 23.214], [0.396, 8.61, 19.694], [7.167, 4.761, 17.409], [2.677, 3.699, 18.79], [4.333, 6.964, 19.478], [3.168, 6.823, 23.217], [5.834, 8.577, 22.116], [4.311, 10.336, 19.555], [5.479, 5.154, 16.277], [0.27, 5.083, 19.97], [6.899, 1.456, 18.037], [3.026, 10.283, 15.25], [8.285, 1.504, 19.628], [3.819, 3.361, 14.598], [9.087, 7.447, 15.78], [1.982, 9.079, 13.68], [7.972, 7.016, 17.727], [3.671, 4.786, 15.637], [5.212, 5.123, 19.879], [1.618, 8.06, 18.244], [1.455, 5.066, 18.365], [1.96, 4.654, 16.427], [1.977, 8.536, 16.468], [6.385, 10.077, 14.225], [8.352, 8.535, 19.83], [0.161, 6.692, 17.846], [7.313, 0.951, 15.919], [1.809, 7.385, 14.998], [5.328, 7.291, 15.683], [3.438, 6.495, 14.872], [0.309, 6.314, 14.967]]}, "structure_after_r2SCAN": {"cell_angstrom": [10.5, 10.5, 29.0], "elements": "O Si O O Si Si O O O O O Si O Si O Si O O Si O O O O Si Si O Si O Si O Si O O O Si Si O O Si O O O Si O Si O Si Si Si O O O Si Si O O O Si O O O O O O O Si O O O O O O O O O Hf Hf O O O O O O O O Hf O O O O O O O Hf O O O O O O Hf Hf O O O O Hf O Hf Hf O O O Hf Hf O O O O Hf O O O Hf O Hf O O O Hf Hf Hf O Hf O Hf O Hf Hf Hf Hf O O Hf Yb O O Yb O O Ga O Ga Ga O O Yb O O O Ga Yb O O", "tags": "10000011001001100010110110111100101010111001000100110000111000100000101021221112222212211222121221111221111112211112122111212222222222111122111111111111111111111111", "positions_angstrom": [[8.31, 9.466, 9.802], [5.124, 1.172, 6.381], [5.323, 3.706, 8.719], [8.865, 1.651, 6.084], [7.66, 2.62, 6.603], [10.136, 1.412, 7.054], [8.02, 1.483, 12.549], [3.637, 0.985, 10.284], [8.237, 4.099, 6.35], [4.528, 6.225, 8.725], [-0.03, 8.331, 12.359], [8.641, 9.618, 8.211], [7.549, 8.554, 5.359], [4.304, 2.528, 13.351], [3.18, 2.675, 12.183], [0.167, 6.698, 8.745], [8.772, 8.165, 7.509], [3.753, 8.69, 9.186], [2.951, 10.104, 9.632], [9.89, 0.076, 7.932], [10.087, 4.194, 10.195], [5.784, 2.98, 12.813], [0.75, 8.021, 7.949], [9.607, 7.194, 11.631], [1.048, 9.541, 12.239], [2.434, 0.303, 8.245], [7.216, 8.762, 10.845], [8.059, 7.553, 11.57], [2.944, 2.465, 10.608], [3.29, 3.94, 9.963], [5.025, 7.752, 8.77], [9.002, 6.321, 5.54], [6.311, 1.946, 10.471], [10.246, 2.674, 8.083], [9.61, 1.556, 12.052], [6.013, 2.256, 8.916], [0.161, 0.421, 12.492], [3.163, 4.462, 7.322], [10.463, 2.706, 9.666], [9.68, 5.713, 12.314], [6.592, 9.648, 12.008], [3.552, 1.296, 6.001], [1.809, 5.321, 7.019], [4.471, 0.996, 13.802], [9.44, 5.14, 6.569], [1.423, 5.681, 8.572], [2.34, 0.419, 6.635], [9.396, 4.279, 11.656], [8.935, 7.883, 5.9], [7.305, 10.165, 7.486], [1.843, 9.652, 10.797], [10.08, 3.069, 12.527], [4.047, 4.688, 8.714], [1.264, 8.144, 6.4], [5.156, 1.198, 8.019], [0.493, 4.634, 6.299], [6.148, 7.984, 9.89], [6.964, 2.574, 11.814], [9.477, 1.651, 10.432], [9.471, 5.82, 8.046], [0.996, 1.225, 6.229], [10.416, 8.448, 5.496], [7.815, 3.93, 11.541], [2.024, 6.709, 6.153], [6.22, 2.295, 5.891], [6.49, 9.203, 6.438], [7.465, 2.416, 8.207], [5.609, 8.139, 7.294], [10.299, 7.121, 10.199], [2.268, 9.375, 6.112], [1.412, 2.252, 10.166], [5.518, 10.246, 5.704], [4.453, 5.376, 23.161], [5.798, 3.437, 17.603], [6.937, 10.624, 21.394], [8.412, 3.625, 22.78], [9.354, 7.02, 19.045], [3.138, 9.077, 18.86], [8.298, 10.407, 17.486], [1.687, 3.621, 21.395], [4.455, 8.873, 23.158], [6.934, 3.626, 21.398], [9.66, 3.633, 21.193], [4.455, 1.874, 23.158], [0.171, 0.769, 17.448], [5.822, 5.376, 21.688], [4.413, 10.627, 21.201], [8.276, 3.276, 17.274], [2.614, 6.701, 18.37], [1.688, 7.121, 21.397], [2.013, 1.869, 23.208], [9.707, 1.877, 23.147], [0.356, 1.952, 19.592], [0.574, 5.372, 21.68], [5.679, 10.586, 17.644], [7.267, 8.876, 23.209], [2.012, 5.369, 23.21], [9.773, 9.711, 15.071], [3.094, 1.77, 19.417], [5.65, 1.829, 19.563], [1.728, 2.13, 17.983], [0.577, 8.871, 21.678], [4.409, 7.127, 21.202], [5.379, 7.635, 17.423], [2.956, 1.056, 16.904], [8.238, 5.239, 18.95], [9.397, 0.89, 15.838], [8.704, 5.331, 15.72], [6.911, 8.924, 17.979], [0.578, 1.871, 21.677], [7.268, 1.874, 23.208], [10.347, 2.559, 15.145], [5.62, 8.902, 19.613], [9.59, 10.599, 19.08], [4.484, 3.524, 19.13], [2.013, 8.873, 23.208], [4.824, 9.381, 15.085], [6.936, 7.124, 21.398], [1.69, 10.622, 21.392], [10.528, 4.475, 15.509], [7.275, 8.376, 14.904], [0.266, 3.805, 17.519], [9.706, 5.377, 23.154], [9.388, 3.536, 19.059], [9.708, 8.873, 23.149], [8.413, 7.123, 22.782], [4.408, 3.63, 21.203], [9.66, 7.126, 21.193], [7.266, 5.374, 23.211], [3.158, 3.62, 22.787], [8.414, 10.623, 22.778], [5.825, 1.874, 21.686], [9.663, 10.625, 21.193], [3.16, 10.621, 22.784], [0.4, 8.895, 19.376], [7.225, 5.029, 17.064], [2.76, 3.95, 18.296], [4.35, 7.27, 19.076], [3.159, 7.121, 22.787], [5.826, 8.875, 21.686], [4.256, 10.679, 19.083], [5.541, 5.364, 15.916], [0.289, 5.373, 19.561], [6.927, 1.742, 17.657], [3.09, 10.403, 15.128], [8.313, 1.763, 19.234], [3.788, 3.413, 14.569], [9.212, 7.678, 15.536], [2.027, 9.204, 13.503], [7.958, 7.214, 17.411], [3.706, 5.009, 15.358], [5.223, 5.422, 19.481], [1.621, 8.317, 17.945], [1.472, 5.32, 17.979], [1.948, 4.966, 16.071], [2.033, 8.694, 16.168], [6.436, 10.311, 14.056], [8.344, 8.813, 19.401], [0.124, 7.029, 17.479], [7.382, 1.232, 15.599], [1.872, 7.552, 14.677], [5.421, 7.448, 15.263], [3.499, 6.662, 14.495], [0.346, 6.52, 14.649]]}, "run_times": ["melt and quench of 2 cells with the learned potential PET-MAD, 64 runs (164 atoms): 2,583 to 5,877 s each on 4 vCPUs (AMD EPYC, Intel Xeon).", "r²SCAN relaxation in VASP, 128 runs (164 atoms): 961 to 6,635 s each on 16 vCPUs (AMD EPYC, Intel Xeon).", "HSE06 single point in VASP, 4 runs (164 atoms): 1,147 to 1,885 s each on 16 vCPUs (AMD EPYC, Intel Xeon)."]}